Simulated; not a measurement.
{"formula": "K2CuCoCl6", "space_group": "P-1", "property": "effective masses", "method": {"name": "r²SCAN+U without spin–orbit coupling or phonons, as the bare bands' conductivity masses, averaged over each edge's carriers at 300 K", "program": "The DFT code and BoltzTraP2 26.3.1", "known_error": "We have no test on magnets, whose masses depend strongly on the functional and the U."}, "notes": ["A carrier's mass is the harmonic mean over directions.", "The distance to the next band is the least at one k-point, among the states within 0.1 eV of the edge.", "The moments are held in their order, which a real crystal may have lost at 300 K. Another order, even of nearly the same energy, can halve or double a heavy mass.", "Values are capped at 50 mₑ. A heavier mass is only rough, and the interpolation's noise can make it far too light.", "These masses can depend strongly on the U, and with the same U two codes differed by a quarter in one of our tests. Real carriers in such a crystal may hop as small polarons, which are left out.", "The remaining notes are on the crystal's structure and ground state.", "The crystal's structure is within 0.1 Å of space group I4/m.", "r²SCAN binds monovalent Cu in halides too weakly against divalent Cu and the metal, by 0.3 to 0.5 eV for each Cu atom in our tests against measurement. So it makes the real CuCl, CuBr and CuI unstable, and halides with less Cu too stable.", "r²SCAN+U can choose the wrong magnetic order, or give one to a crystal that really has none.", "With a U, an order of the d orbitals can distort a crystal far more than it really does."], "caution": "Some of these results are doubtful; see the notes after them.", "values": {"electron_mass_mₑ": 2.2, "electron_masses_by_direction_mₑ": {"at 3° from a": 1.3, "at 3° from b": 1.7, "normal to the ab plane": "over 50"}, "electron_density_of_states_mass_mₑ": 5.0, "effective_density_of_conduction_states_at_300_K_per_cm3": 2.8e+20, "distance_to_the_next_conduction_band_of_its_spin_eV": 1.76, "hole_mass_mₑ": 2.8, "hole_masses_by_direction_mₑ": {"normal to the ab plane": 1.6, "at 2° from a": 4.2, "at 2° from b": 5.6}, "hole_density_of_states_mass_mₑ": 5.4, "effective_density_of_valence_states_at_300_K_per_cm3": 3.1e+20, "distance_to_the_next_valence_band_of_its_spin_eV": 0.01}, "structure": {"cell": {"a": 6.616, "b": 6.646, "c": 7.055, "alpha": 117.95, "beta": 117.57, "gamma": 90.15}, "sites": [["K", "2i", 0.2499, 0.7495, 0.5001], ["Cu", "1a", 0, 0, 0], ["Co", "1e", 0.5, 0.5, 0], ["Cl", "2i", 0.1827, 0.7063, 0.9952], ["Cl", "2i", 0.2773, 0.2743, 0.5541], ["Cl", "2i", 0.2944, 0.1855, 0.0018]], "relaxed_in": "r²SCAN+U (U = 2.3 eV on Co)", "starting_structure": "a calculated one from the Alexandria database"}, "ground_state": {"method": "r²SCAN+U", "program": "dft", "energy_above_hull_meV_per_atom": 23, "magnetic_order": "antiferromagnetic"}, "notes_on_the_results": {"notes": ["Electrons: 1.34 mₑ at 3° from a, 1.68 at 3° from b and 66 normal to the ab plane, with a harmonic mean of 2.21. Their density-of-states mass, with all bands and valleys, is 4.98 mₑ. At the edge's own wavevector, the next band of its spin lies 1.87 eV higher. Among the states within 0.1 eV of the edge, that vertical distance falls to about 1.76 eV.", "The gap of these bands, 1.12 eV, is well under HSE06's, 2.44, but HSE06 can overstate the gaps of such compounds, so either may be the nearer.", "The magnetic cell is twice as large as the crystal's primitive cell. That folds the bands, so the next band can be the same one, brought from another wavevector.", "The remaining notes are on the crystal's structure and ground state.", "The crystal's relaxation began in space group I4/m with 10 atoms in the primitive cell, and didn't keep that symmetry.", "The crystal has moments on Cu, which has no U, and in our tests on such compounds the gap in r²SCAN+U was typically a third of HSE06's."]}, "run_times": {"this_property": ["r²SCAN+U single point with band energies, 6 runs (20 atoms, 90 k-points, spin-polarised): from 27 s (bands at 1 k-point) to 2.5 min (bands at 320 k-points) on 16 vCPUs (Intel Xeon), summing to 10 min.", "BoltzTraP2, band interpolation and Boltzmann transport (20 atoms, 14 bands, 586 irreducible k-points): 11 s on 4 vCPUs (Intel Xeon).", "Together these used 2.7 vCPU-hours."]}}